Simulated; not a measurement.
{"formula": "C3H4CuN3S", "space_group": "P2_1/c", "property": "effective masses", "method": {"name": "r²SCAN+rVV10 without spin–orbit coupling or phonons, as the bare bands' conductivity masses, averaged over each edge's carriers at 300 K", "program": "The DFT code and BoltzTraP2 26.3.1", "known_error": "We have no test on bands as narrow as its holes', whose masses depend strongly on the functional, and whose real carriers often hop as small polarons, while in our tests the electrons' masses of 12 semiconductors were 8% off HSE06's."}, "notes": ["The layers lie in the bc plane.", "A carrier's mass is the harmonic mean over directions.", "The distance to the next band is the least at one k-point, among the states within 0.1 eV of the edge.", "Spin–orbit coupling splits a degenerate valence top, and can make the holes' density-of-states mass lighter.", "Values are capped at 50 mₑ. A heavier mass is only rough, and the interpolation's noise can make it far too light.", "Coordinates of k are in the reciprocal axes of the conventional cell.", "The remaining notes are on the crystal's structure and ground state.", "r²SCAN+rVV10 puts Cu's and Ag's filled d levels too high, so such a compound's gap is typically 0.6 to 1.1 eV too narrow, and can close."], "caution": "Some of these results are doubtful; see the notes after them.", "structure": {"cell": {"a": 8.563, "b": 5.004, "c": 12.03, "beta": 114.37}, "sites": [["Cu", "4e", 0.0071, -0.0006, 0.342], ["C", "4e", 0.1982, 0.0067, 0.1518], ["C", "4e", 0.2586, 0.1059, 0.9976], ["C", "4e", 0.4225, 0.7205, 0.1227], ["N", "4e", 0.1089, 0.2234, 0.0971], ["N", "4e", 0.1465, 0.218, 0.4983], ["N", "4e", 0.2966, 0.5678, 0.5912], ["H", "4e", 0.311, 0.0941, 0.9302], ["H", "4e", 0.3858, 0.5639, 0.1697], ["H", "4e", 0.424, 0.6402, 0.039], ["H", "4e", 0.4506, 0.2037, 0.8182], ["S", "4e", 0.1903, 0.6735, 0.772]], "relaxed_in": "r²SCAN+rVV10", "starting_structure": "a measured one from the Crystallography Open Database"}, "values": {"electron_mass_mₑ": 2.4, "electron_masses_by_direction_mₑ": {"along b": 1.9, "at 8° from the normal to the bc plane": 2.6, "at 8° from c": 2.9}, "electron_mass_within_layers_mₑ": 2.3, "electron_density_of_states_mass_mₑ": 3.5, "effective_density_of_conduction_states_at_300_K_per_cm3": 1.6e+20, "conduction_bottom_at": "near k = (0, 0.25, 0)", "distance_to_the_next_conduction_band_eV": 0.0, "hole_mass_mₑ": 9.0, "hole_masses_by_direction_mₑ": {"along c": 5.1, "along b": 7.4, "normal to the bc plane": "over 50"}, "hole_mass_within_layers_mₑ": 6.0, "hole_density_of_states_mass_mₑ": 14, "effective_density_of_valence_states_at_300_K_per_cm3": 1.3e+21, "valence_top_at": "zone-boundary point k = (0, 0.5, 0.5)", "distance_to_the_next_valence_band_eV": 0.0}, "ground_state": {"method": "r²SCAN+rVV10", "program": "dft", "energy_above_hull_meV_per_atom": 212, "magnetic_order": "none"}, "notes_on_the_results": {"notes": ["Holes, whose edge lies at the zone-boundary point k = (0, 0.5, 0.5): 5.07 mₑ along c, 7.38 along b and 490 normal to the bc plane, with a harmonic mean of 8.96. Within the layers the mass runs from 5.07 mₑ along c to 7.38 along b, with a harmonic mean of 6.01. Their density-of-states mass, with all bands and valleys, is 13.7 mₑ. Two bands meet at the edge.", "HSE06 puts the valence top at zone-boundary point k = (0.5, 0.5, −0.5), so the holes' masses may differ from these.", "The remaining notes are on the crystal's structure and ground state.", "Its volume ends 6% smaller than in the measured structure from which it began. The calculation leaves out thermal and zero-point expansion."]}, "run_times": {"this_property": ["r²SCAN+rVV10 single point with band energies, 6 runs (48 atoms, 24 k-points): from 7 s (bands at 2 k-points) to 64 s (bands at 320 k-points) on 16 vCPUs (AMD EPYC), summing to 3.8 min.", "BoltzTraP2, band interpolation and Boltzmann transport (48 atoms, 16 bands, 531 irreducible k-points): 7 s on 4 vCPUs (AMD EPYC).", "Together these used 61 vCPU-minutes."]}}